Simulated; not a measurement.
{"formula": "CsRb2Au3P2", "space_group": "R-3m", "property": "spin–orbit splittings at the band edges", "method": {"name": "r²SCAN with spin–orbit coupling", "program": "dft", "known_error": "In our tests on 11 semiconductors with no atom heavier than tellurium, r²SCAN's split-off energies were typically 5% under the measured ones (in Carrier and Wei, arXiv:cond-mat/0403409), while its gaps are usually too narrow, and its spin splittings have had only one test against measurement (Sakano et al., arXiv:1205.3005)."}, "notes": ["The bands, and so the gap, were made self-consistent with spin–orbit coupling, with no atom moved.", "The crystal has an inversion, which with time reversal keeps every level twofold, so no band's spins are split.", "Coordinates of k are in the reciprocal axes of the conventional cell.", "The remaining notes are on the crystal's structure and ground state.", "The gap in r²SCAN+rVV10 is typically 20 to 30% too narrow, by our tests.", "With spin–orbit coupling a gap in r²SCAN+rVV10 is usually too narrow, so it needn't be nearer the real one than the gap without."], "structure": {"cell": {"a": 6.293, "c": 20.195}, "sites": [["Cs", "3a", 0, 0, 0], ["Rb", "6c", 0, 0, 0.4122], ["Au", "9d", 0.5, 0, 0.5], ["P", "6c", 0, 0, 0.2442]], "relaxed_in": "r²SCAN+rVV10", "starting_structure": "a calculated one from the Open Quantum Materials Database"}, "values": {"r²SCAN_gap_without_the_coupling_eV": 1.5, "r²SCAN_gap_with_the_coupling_eV": 1.38, "valence_top_at": "zone-boundary point k = (0, 0.5, 1)", "conduction_bottom_at": "zone-boundary point k = (0, 0, 1.5)", "valence_spin_splitting_meV": 0, "valence_spin_splitting_coefficient_α_eV_Å": 0, "conduction_spin_splitting_meV": 0, "conduction_spin_splitting_coefficient_α_eV_Å": 0}, "ground_state": {"method": "r²SCAN+rVV10", "program": "dft", "energy_above_hull_meV_per_atom": 0, "magnetic_order": "none"}, "notes_on_the_results": {"notes": ["Without the coupling, neither edge is a threefold level that lies clear of the other bands, so no split-off energy is given."]}, "run_times": {"this_property": ["r²SCAN single point, 2 runs (8 atoms): 8 s (50 k-points) and 14 s (196 k-points) on 4 vCPUs (Intel Xeon).", "r²SCAN single point with band energies, 3 runs (8 atoms, 50 k-points): from 9 s (bands at 7 k-points) to 23 s (bands at 49 k-points) on 4 vCPUs (Intel Xeon), summing to 47 s.", "r²SCAN+SOC single point with band energies (8 atoms, 50 k-points, with a search for the band edges over many further k-points): 8 s on 16 vCPUs (Intel Xeon).", "Together these used 6.7 vCPU-minutes."]}}